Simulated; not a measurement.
{"formula": "Sc2IrZn", "space_group": "Fm-3m", "property": "plasma frequency and Fermi velocity", "method": {"name": "r²SCAN", "program": "The DFT code and BoltzTraP2 26.3.1", "known_error": "In our tests on 28 metals, its plasma frequencies missed the measured ones by 13% in the median and were mostly too high, most of all in the magnets Fe and FeSn, at 1.7 and 2.6 times the measured."}, "notes": ["BoltzTraP2 interpolated the bands from 104 irreducible k-points. The sums over the Fermi surface are at 300 K, without spin–orbit coupling. The plasma frequency is Drude's, unscreened. All electrons are taken to have one mean free path λ, which isn't calculated. Correlations that make electrons heavier are left out."], "structure": {"cell": {"a": 6.52}, "sites": [["Sc", "8c", 0.25, 0.25, 0.25], ["Ir", "4a", 0, 0, 0], ["Zn", "4b", 0.5, 0.5, 0.5]], "relaxed_in": "r²SCAN", "starting_structure": "a calculated one from the Materials Project"}, "values": {"plasma_frequency_eV": 4.92, "rms_fermi_velocity_1e5_m_per_s": 5.64, "resistivity_times_mean_free_path_1e-16_ohm_m2": 11.7}, "ground_state": {"method": "r²SCAN", "program": "dft", "energy_above_hull_meV_per_atom": 6, "magnetic_order": "none"}, "notes_on_the_results": {"notes": ["On their own k-mesh, these sums have 0.50 states per eV and atom at the Fermi level."]}, "run_times": {"this_property": ["r²SCAN single point with band energies, 3 runs (4 atoms, 9×9×9 k-mesh): from 6 s (bands at 45 k-points) to 12 s (bands at 320 k-points) on 4 vCPUs (AMD EPYC), summing to 25 s.", "BoltzTraP2, band interpolation and Boltzmann transport, 2 runs (4 atoms, 3 bands): 8 s (104 irreducible k-points) and 12 s (45 irreducible k-points) on 4 vCPUs (Intel Xeon).", "Together these used 3.0 vCPU-minutes."]}}